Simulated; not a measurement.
{"material": "Pnma PdSi(011) on Pm-3m TbHg(110)", "family": "joints between two conductors", "design": {"substrate": "TbHg", "film": "PdSi", "fit": 1}, "method": "One abrupt interface between two stoichiometric slabs in vacuum, at 0 K, with the film strained to the substrate. Indices are on the axes of each space group's standard setting. Each crystal was relaxed beforehand in r²SCAN+rVV10 in VASP. The learned potential PET-MAD ranked its faces and endings, and with D3 chose the arrangement, and but for magnetic metals and some other magnets set the film's thinning and inner displacements and each slab's far face, which DFT holds as they are. r²SCAN+rVV10 in our DFT code (PAW, 480 eV, dipole correction) relaxed up to 6 Å on each side of the interface, and the same atoms of each slab alone, for up to three pairs of endings. The values are those of the pair with the highest work of separation less the cost of its two cuts, which is the potential's less what the bare slabs gain in DFT.", "check_against_measurements": {"summary": "The works were compared with published values for 30 pairs. The 6 pairs of solid elements, whose values rest on estimated surface energies, were 0.27 J/m² off (root mean square), but the 24 of a metal on a carbide, nitride or boride, mostly measured as liquid drops and then raised by 28% (the median by which the solid metals' calculated surface energies exceed their liquids' measured surface tensions), were 1.3 J/m² too high on average, and their differences hardly beat predicting none (1.15 against 1.26 J/m²). The work functions of 41 faces, nearly all of elements, were 0.31 eV off, and 0.11 eV too low on average. Works between other compounds, and the distance, are unchecked. About a fifth of the library was added after this comparison: most of its magnets, ordered alloys and semimetals, every crystal of over 24 atoms, and those with Pr, Nd or a noble gas.", "properties": {"work of separation": {"bar": "missed, with an error in a change of 1.18 J/m², against a bar of 0.45 and 1.44 for predicting no change", "least_change_taken_as_resolved": "1.45 J/m²"}, "contact potential": {"bar": "missed, with an error in a change of 0.41 eV, against a bar of 0.30 and 0.82 for predicting no change", "least_change_taken_as_resolved": "0.45 eV"}}}, "known_limit": "Where our DFT code holds a lanthanide's 4f shell in the core, it uses pslibrary's PAW files with an added f projector. That projector was set by agreement with VASP, so a repeat in VASP isn't wholly independent.", "warnings": ["The 4f electrons of Tb are held in the core, as for a trivalent atom, by pslibrary's PAW files with an added f projector that was set by agreement with VASP.", "Nothing tests how far the two crystals would react in time, or whether this interface could be grown. Other faces, endings or oxygen contents can give very different values."], "substrate": {"formula": "TbHg", "space_group": "Pm-3m", "lattice_lengths_A": [3.695, 3.695, 3.695], "face": "(110)", "cells_in_the_ending": 1, "outer_planes_before_relaxing": "TbHg, TbHg at 2.6 Å", "on_the_relaxed_bare_face": "each element's outermost atom lies at a depth of 0.0 Å for Tb and 0.1 Å for Hg", "bare_work_function_eV": 3.72}, "film": {"formula": "PdSi", "space_group": "Pnma", "lattice_lengths_A": [5.599, 3.411, 6.148], "face": "(011)", "cells_in_the_ending": 1, "outer_planes_before_relaxing": "Si₂, Pd₂ at 0.8 Å, Pd₂ at 1.1 Å, Si₂ at 1.9 Å", "on_the_relaxed_bare_face": "each element's outermost atom lies at a depth of 0.0 Å for Si and 0.8 Å for Pd", "note": "The lattice lengths are the unstrained crystal's, and the bare levels the strained film's.", "bare_work_function_eV": 4.89}, "fit": "4 cells of PdSi(011) on 8 of TbHg(110), with [100] along [2-21], in 154.4 Å² and 208 atoms; the film is strained by +1.2% and −3.1% in the plane and +1.0% along its normal", "values": {"work_of_separation_J_per_m2": 2.47, "shortest_distance_across_A": 2.63, "contact_potential_eV": 1.17}, "standard_errors": {}, "definitions": {"work_of_separation_J_per_m2": "The energy to part the interface into two relaxed slabs, with the film still strained.", "shortest_distance_across_A": "The shortest distance between an atom of the substrate and one of the film.", "contact_potential_eV": "The film's work function less the substrate's, on the bare faces that join."}, "search": ["the learned potential PET-MAD, with D3's dispersion, relaxed 32 placings, and has a work of separation of 2.53 J/m² for this one", "TbHg ends, before relaxing and in one cell of its face, in TbHg, TbHg at 2.6 Å", "PdSi ends, before relaxing and in one cell of its face, in Si₂, Pd₂ at 0.8 Å, Pd₂ at 1.1 Å, Si₂ at 1.9 Å", "the potential has no spin, and was given Y in place of Tb"], "other_endings": [], "bonding": "shortest distance across 2.63 Å (Si–Hg, the film's atom first); contacts within 1.17 times their covalent radii and 0.7 Å of both atoms' shortest: Si–Hg 3.9 per nm² at 2.63–2.78 Å, Si–Tb 10.4 per nm² at 2.71–3.34 Å, Pd–Tb 9.7 per nm² at 2.91–3.37 Å, Pd–Hg 2.6 per nm² at 2.97–3.15 Å", "structure": {"cell_A": [[3.695, 10.45, 0.0], [-14.779, 0.0, 0.0], [0.0, 0.0, 38.4]], "symbols": "Tb Hg Tb Hg Tb Hg Tb Hg Tb Hg Tb Hg Tb Hg Tb Hg Tb Hg Tb Hg Tb Hg Tb Hg Tb Hg Tb Hg Tb Hg Tb Hg Tb Hg Tb Hg Tb Hg Tb Hg Tb Hg Tb Hg Tb Hg Tb Hg Tb Hg Tb Hg Tb Hg Tb Hg Tb Hg Tb Hg Tb Hg Tb Hg Tb Hg Tb Hg Tb Hg Tb Hg Tb Hg Tb Hg Tb Hg Tb Hg Si Si Pd Pd Pd Pd Si Si Si Si Pd Pd Pd Pd Si Si Si Si Pd Pd Pd Pd Si Si Si Si Pd Pd Pd Pd Si Si Si Si Pd Pd Pd Pd Si Si Si Si Pd Pd Pd Pd Si Si Si Si Pd Pd Pd Pd Si Si Si Si Pd Pd Pd Pd Si Si Si Si Pd Pd Pd Pd Si Si Si Si Pd Pd Pd Pd Si Si Si Si Pd Pd Pd Pd Si Si Si Si Pd Pd Pd Pd Si Si Si Si Pd Pd Pd Pd Si Si Si Si Pd Pd Pd Pd Si Si Si Si Pd Pd Pd Pd Si Si Si Si Pd Pd Pd Pd Si Si", "substrate_atoms": 80, "positions_from_the_learned_potential_A": [[-7.39, 10.44, 7.65], [-9.24, 2.6, 7.62], [-11.08, 2.6, 10.25], [-5.54, 10.45, 10.22], [-11.08, 0.0, 12.86], [-9.24, 2.61, 12.86], [-11.12, 2.57, 15.38], [-5.57, 10.45, 15.72], [-11.34, 0.39, 18.38], [-9.14, 2.63, 17.71], [-11.09, 5.21, 7.65], [-9.24, 7.83, 7.62], [-11.08, 7.83, 10.25], [-9.24, 5.22, 10.22], [-11.08, 5.22, 12.86], [-9.24, 7.84, 12.86], [-11.04, 7.85, 15.48], [-9.13, 5.14, 15.42], [-10.91, 5.09, 17.95], [-9.42, 7.95, 18.09], [-3.7, 10.44, 7.65], [-5.55, 2.6, 7.62], [-7.39, 2.6, 10.25], [-1.85, 10.45, 10.22], [-7.39, 0.0, 12.86], [-5.54, 2.61, 12.86], [-7.29, 2.54, 15.4], [-1.82, 10.39, 15.67], [-7.41, 0.25, 18.59], [-5.29, 2.32, 17.83], [-7.39, 5.21, 7.65], [-5.55, 7.83, 7.62], [-7.39, 7.83, 10.25], [-5.54, 5.22, 10.22], [-7.39, 5.22, 12.86], [-5.54, 7.84, 12.86], [-7.46, 7.88, 15.53], [-5.53, 5.21, 15.52], [-7.37, 5.31, 18.24], [-5.58, 7.92, 17.92], [-0.0, 10.44, 7.65], [-1.85, 2.6, 7.62], [-3.69, 2.6, 10.25], [1.84, 10.45, 10.22], [-3.69, 0.0, 12.86], [-1.85, 2.61, 12.86], [-3.62, 2.64, 15.43], [-1.92, 0.05, 15.36], [-0.21, 9.71, 18.64], [-1.83, 2.93, 17.9], [-3.7, 5.21, 7.65], [-1.85, 7.83, 7.62], [-3.69, 7.83, 10.25], [-1.85, 5.22, 10.22], [-3.69, 5.22, 12.86], [-1.85, 7.84, 12.86], [-3.79, 7.9, 15.42], [-1.89, 5.3, 15.49], [-3.82, 5.21, 18.57], [-1.99, 7.54, 17.69], [-11.09, 10.44, 7.65], [-12.94, 2.6, 7.62], [0.0, 2.6, 10.25], [-9.24, 10.45, 10.22], [0.0, 0.0, 12.86], [-12.93, 2.61, 12.86], [0.02, 2.69, 15.42], [-12.99, 0.02, 15.62], [-0.52, 0.16, 18.04], [-13.09, 2.71, 18.01], [-0.0, 5.21, 7.65], [1.84, 7.83, 7.62], [0.0, 7.83, 10.25], [1.84, 5.22, 10.22], [0.0, 5.22, 12.86], [1.85, 7.84, 12.86], [0.07, 7.86, 15.44], [1.87, 5.28, 15.44], [0.21, 5.29, 18.24], [2.1, 7.74, 18.06], [-11.31, 1.65, 30.77], [-7.77, 1.25, 30.78], [-9.66, 0.0, 29.99], [-3.65, 6.52, 30.02], [-3.34, 9.47, 29.72], [-9.4, 2.82, 29.72], [-8.24, 10.32, 29.06], [-5.26, 8.23, 29.07], [-9.9, 1.15, 27.92], [-6.41, 0.62, 27.93], [-4.61, 9.86, 27.14], [-8.73, 8.61, 27.14], [-1.94, 8.83, 26.79], [-7.97, 2.27, 26.8], [-6.81, 9.74, 26.01], [-3.85, 7.62, 26.01], [-8.42, 0.51, 24.97], [-11.39, 2.65, 24.96], [-3.11, 9.27, 24.14], [-7.26, 7.97, 24.17], [-10.61, 0.37, 23.86], [-6.51, 1.63, 23.83], [-5.34, 9.1, 23.03], [-8.83, 9.6, 23.05], [-3.36, 10.43, 21.88], [-9.94, 2.08, 21.89], [-11.87, 0.86, 21.44], [-5.87, 7.34, 21.27], [-5.63, 10.23, 20.91], [-5.12, 1.14, 20.74], [-3.92, 8.34, 20.05], [-7.37, 8.7, 20.02], [-1.15, 9.49, 30.77], [2.39, 9.09, 30.78], [0.5, 7.84, 29.99], [-11.96, 3.91, 30.02], [-11.66, 6.85, 29.72], [-2.94, 0.21, 29.72], [-1.78, 7.71, 29.06], [1.2, 5.62, 29.07], [0.26, 8.99, 27.92], [-11.02, 8.46, 27.93], [1.86, 7.24, 27.14], [-2.27, 6.0, 27.14], [-10.25, 6.22, 26.79], [2.19, 10.11, 26.8], [-0.35, 7.12, 26.01], [-12.16, 5.01, 26.01], [1.76, 8.38, 24.96], [-4.9, 0.05, 24.95], [-11.43, 6.66, 24.14], [-0.75, 5.37, 24.16], [-0.43, 8.29, 23.86], [-11.12, 9.51, 23.81], [1.16, 6.57, 23.04], [-2.32, 7.05, 23.23], [-11.61, 7.85, 21.85], [0.21, 9.98, 21.84], [-1.76, 8.73, 21.32], [0.58, 4.89, 21.33], [0.85, 7.72, 20.89], [-9.67, 8.99, 20.85], [-12.36, 6.01, 20.17], [-1.21, 6.59, 20.19], [-9.46, 6.88, 30.77], [-5.92, 6.47, 30.78], [-7.81, 5.23, 29.99], [-5.5, 1.3, 30.02], [-5.19, 4.24, 29.72], [-7.55, 8.04, 29.72], [-10.09, 5.09, 29.06], [-7.11, 3.01, 29.07], [-8.05, 6.38, 27.92], [-4.56, 5.85, 27.93], [-6.45, 4.63, 27.14], [-10.58, 3.39, 27.14], [-3.79, 3.61, 26.79], [-6.12, 7.5, 26.8], [-8.66, 4.51, 26.01], [-5.7, 2.4, 26.01], [-6.59, 5.75, 24.98], [-9.55, 7.87, 24.96], [-4.97, 4.02, 24.23], [-9.13, 2.75, 24.17], [-8.79, 5.61, 23.78], [-4.65, 6.87, 23.84], [-7.18, 3.85, 23.16], [-10.7, 4.41, 22.96], [-5.22, 5.09, 22.02], [-8.19, 7.29, 21.94], [-10.1, 6.06, 21.1], [-7.69, 2.21, 21.19], [-7.5, 5.05, 21.15], [-3.34, 6.32, 21.24], [-5.81, 3.48, 20.1], [-9.28, 3.78, 20.07], [-2.99, 4.27, 30.77], [0.54, 3.86, 30.78], [-1.35, 2.61, 29.99], [-10.11, 9.14, 30.02], [-13.5, 1.63, 29.72], [-1.09, 5.43, 29.72], [-3.63, 2.48, 29.06], [-0.64, 0.4, 29.07], [-1.59, 3.77, 27.92], [-12.87, 3.24, 27.93], [0.01, 2.02, 27.14], [-4.12, 0.78, 27.14], [-12.1, 0.99, 26.79], [0.35, 4.89, 26.8], [-2.19, 1.9, 26.01], [-10.31, 10.24, 26.01], [-0.11, 3.12, 24.96], [-3.04, 5.24, 24.98], [-13.28, 1.42, 24.15], [-2.62, 0.17, 24.12], [-2.33, 3.01, 23.84], [-12.95, 4.28, 23.85], [-0.72, 1.32, 22.98], [-4.23, 1.77, 22.99], [-13.47, 2.63, 21.98], [-1.67, 4.64, 21.96], [-3.59, 3.45, 21.26], [2.51, 10.13, 21.16], [-0.88, 2.52, 20.83], [-11.62, 3.69, 20.8], [-13.85, 0.91, 20.18], [-2.77, 1.41, 19.93]], "relaxed_positions_A": [[-7.39, 10.44, 7.65], [-9.24, 2.6, 7.62], [-11.08, 2.6, 10.25], [-5.54, 10.45, 10.22], [-11.08, 0.0, 12.86], [-9.24, 2.61, 12.86], [-11.13, 2.55, 15.35], [-5.56, 10.43, 15.8], [-11.33, 0.38, 18.39], [-9.17, 2.6, 17.69], [-11.09, 5.21, 7.65], [-9.24, 7.83, 7.62], [-11.08, 7.83, 10.25], [-9.24, 5.22, 10.22], [-11.08, 5.22, 12.86], [-9.24, 7.84, 12.86], [-11.01, 7.83, 15.46], [-9.09, 5.07, 15.42], [-10.92, 5.06, 17.94], [-9.39, 7.94, 18.04], [-3.7, 10.44, 7.65], [-5.55, 2.6, 7.62], [-7.39, 2.6, 10.25], [-1.85, 10.45, 10.22], [-7.39, 0.0, 12.86], [-5.54, 2.61, 12.86], [-7.26, 2.53, 15.42], [-1.79, 10.37, 15.77], [-7.38, 0.25, 18.58], [-5.23, 2.27, 17.83], [-7.39, 5.21, 7.65], [-5.55, 7.83, 7.62], [-7.39, 7.83, 10.25], [-5.54, 5.22, 10.22], [-7.39, 5.22, 12.86], [-5.54, 7.84, 12.86], [-7.44, 7.89, 15.51], [-5.53, 5.22, 15.51], [-7.33, 5.24, 18.22], [-5.55, 7.9, 17.87], [-0.0, 10.44, 7.65], [-1.85, 2.6, 7.62], [-3.69, 2.6, 10.25], [1.84, 10.45, 10.22], [-3.69, 0.0, 12.86], [-1.85, 2.61, 12.86], [-3.62, 2.63, 15.41], [-1.87, 0.07, 15.31], [-0.22, 9.66, 18.7], [-1.82, 2.87, 17.85], [-3.7, 5.21, 7.65], [-1.85, 7.83, 7.62], [-3.69, 7.83, 10.25], [-1.85, 5.22, 10.22], [-3.69, 5.22, 12.86], [-1.85, 7.84, 12.86], [-3.76, 7.92, 15.39], [-1.86, 5.31, 15.5], [-3.79, 5.18, 18.55], [-1.98, 7.53, 17.66], [-11.09, 10.44, 7.65], [-12.94, 2.6, 7.62], [0.0, 2.6, 10.25], [-9.24, 10.45, 10.22], [0.0, 0.0, 12.86], [-12.93, 2.61, 12.86], [0.01, 2.7, 15.37], [-12.98, 0.0, 15.67], [-0.48, 0.1, 18.03], [-13.12, 2.66, 17.91], [-0.0, 5.21, 7.65], [1.84, 7.83, 7.62], [0.0, 7.83, 10.25], [1.84, 5.22, 10.22], [0.0, 5.22, 12.86], [1.85, 7.84, 12.86], [0.08, 7.87, 15.44], [1.85, 5.29, 15.45], [0.19, 5.22, 18.28], [2.05, 7.7, 17.99], [-11.35, 1.66, 30.83], [-7.82, 1.26, 30.84], [-9.71, 0.01, 30.06], [-3.7, 6.53, 30.08], [-3.39, 9.47, 29.79], [-9.45, 2.83, 29.78], [-8.29, 10.33, 29.13], [-5.31, 8.24, 29.14], [-9.95, 1.16, 27.99], [-6.45, 0.63, 27.99], [-4.66, 9.87, 27.2], [-8.78, 8.62, 27.2], [-1.99, 8.84, 26.86], [-8.02, 2.28, 26.86], [-6.86, 9.75, 26.07], [-3.9, 7.63, 26.08], [-8.44, 0.53, 25.01], [-11.43, 2.61, 25.01], [-3.15, 9.28, 24.16], [-7.31, 8.0, 24.22], [-10.63, 0.38, 23.9], [-6.54, 1.63, 23.89], [-5.37, 9.08, 23.04], [-8.87, 9.62, 23.05], [-3.35, 10.45, 21.88], [-9.93, 2.06, 21.88], [-11.84, 0.84, 21.4], [-5.87, 7.33, 21.3], [-5.59, 10.2, 20.89], [-5.11, 1.14, 20.73], [-3.97, 8.32, 20.04], [-7.35, 8.66, 20.04], [-1.19, 9.5, 30.83], [2.34, 9.09, 30.84], [0.45, 7.85, 30.06], [-12.01, 3.92, 30.08], [-11.7, 6.86, 29.79], [-2.98, 0.22, 29.78], [-1.83, 7.72, 29.13], [1.15, 5.63, 29.14], [0.21, 9.0, 27.99], [-11.07, 8.47, 27.99], [1.81, 7.25, 27.2], [-2.32, 6.01, 27.2], [-10.3, 6.23, 26.86], [2.14, 10.12, 26.86], [-0.39, 7.13, 26.07], [-12.21, 5.02, 26.08], [1.74, 8.4, 25.01], [-4.93, 0.03, 25.0], [-11.48, 6.67, 24.15], [-0.78, 5.39, 24.18], [-0.44, 8.3, 23.91], [-11.14, 9.5, 23.86], [1.11, 6.56, 23.05], [-2.34, 7.09, 23.24], [-11.61, 7.86, 21.82], [0.22, 9.97, 21.84], [-1.77, 8.75, 21.29], [0.6, 4.88, 21.3], [0.83, 7.71, 20.89], [-9.66, 8.98, 20.81], [-12.35, 6.04, 20.16], [-1.25, 6.6, 20.18], [-9.51, 6.89, 30.83], [-5.97, 6.48, 30.84], [-7.86, 5.24, 30.06], [-5.54, 1.31, 30.08], [-5.24, 4.25, 29.79], [-7.6, 8.05, 29.78], [-10.14, 5.1, 29.13], [-7.16, 3.02, 29.14], [-8.1, 6.39, 27.99], [-4.61, 5.86, 27.99], [-6.5, 4.64, 27.2], [-10.63, 3.4, 27.2], [-3.84, 3.62, 26.86], [-6.17, 7.51, 26.86], [-8.71, 4.52, 26.07], [-5.74, 2.41, 26.08], [-6.61, 5.77, 25.02], [-9.59, 7.85, 25.0], [-5.02, 4.01, 24.27], [-9.17, 2.77, 24.18], [-8.81, 5.62, 23.83], [-4.66, 6.86, 23.91], [-7.22, 3.83, 23.16], [-10.72, 4.46, 22.97], [-5.22, 5.07, 22.03], [-8.2, 7.27, 21.95], [-10.08, 6.07, 21.05], [-7.67, 2.21, 21.14], [-7.5, 5.03, 21.12], [-3.34, 6.33, 21.26], [-5.76, 3.48, 20.1], [-9.29, 3.78, 20.05], [-3.04, 4.28, 30.83], [0.49, 3.87, 30.84], [-1.4, 2.62, 30.06], [-10.16, 9.15, 30.08], [-13.55, 1.64, 29.79], [-1.14, 5.44, 29.78], [-3.67, 2.49, 29.13], [-0.69, 0.41, 29.14], [-1.64, 3.78, 27.99], [-12.92, 3.25, 27.99], [-0.04, 2.03, 27.2], [-4.16, 0.79, 27.2], [-12.15, 1.0, 26.86], [0.3, 4.9, 26.86], [-2.24, 1.91, 26.07], [-10.36, 10.25, 26.08], [-0.12, 3.15, 25.0], [-3.07, 5.21, 25.02], [-13.34, 1.44, 24.16], [-2.67, 0.19, 24.15], [-2.35, 3.01, 23.89], [-12.96, 4.28, 23.89], [-0.77, 1.3, 22.99], [-4.26, 1.8, 23.01], [-13.44, 2.63, 21.96], [-1.66, 4.63, 21.95], [-3.56, 3.43, 21.24], [2.52, 10.13, 21.13], [-0.86, 2.5, 20.83], [-11.61, 3.73, 20.82], [-13.84, 0.89, 20.18], [-2.74, 1.4, 19.91]], "largest_force_eV_per_A": 0.021}, "run_times": ["structure search with the learned potential PET-MAD and D3 (208 atoms): 358 s on 16 vCPUs (AMD EPYC).", "r²SCAN+rVV10 relaxation of a slab in our DFT code, 3 runs (80 to 208 atoms): 107 to 1,332 s each on 16 vCPUs (Intel Xeon).", "r²SCAN+rVV10 single point of a slab in our DFT code, 3 runs (80 to 208 atoms): 67 to 976 s each on 16 vCPUs (Intel Xeon)."]}